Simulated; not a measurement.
{"series": "Core levels after adsorption of N2O on metals with adsorbed O", "what_changes": "the metal, with its usual cover of O", "about": "These values are gathered from the members' own records, and the series may have further members that aren't given here. A pair of members is compared in the methods that have both. The methods disagree on it if two put it in opposite orders, each by more than any stated margin, and it's otherwise too close to tell if one is within that margin. Signs are counted likewise. A percentage is null where the mean size is within the margin. Agreement between methods doesn't show that they're right.", "quantities": [{"quantity": "O 1s binding energy from the Fermi level, in eV", "methods_and_checks": ["Plane-wave PAW DFT in VASP 6.6.1, as the difference of total energies with and without a core hole, corrected on a surface for the hole's periodic images. Each functional takes the same structure, which r²SCAN+rVV10 in our DFT code relaxed, mostly from a learned potential's proposal. Each element's binding energies are tied to one measured line, so the functionals' agreement on their size shows little, and it's their changes between members that test them. The runs have a frozen core, and on our test molecules r²SCAN's 2p shifts of Al, Si, P and S were on average 6 to 7% larger than all-electron PySCF's, by up to 0.6 eV, and some metals' were off by as large a share or more. A small shift whose initial- and final-state parts nearly cancel can be off by a larger one. A member with unlike atoms of an element gives the sort that its note names. Unless the quantity names an element, that atom can be of another element from one member to the next, as the one that binds comes first. Outside metals each face has its own zero, its vacuum level, so a change of binding energy between faces includes that of their potentials, and spectra wouldn't show it as it stands. Members can differ in their site and coverage, and their own records have the known errors."], "members": [{"member": "Mo(110), with half a layer of O in threefold hollows (2×1)", "note": "1s of O in N2O, bonded to N, and to Mo of the surface", "r²SCAN": 530.85, "RPBE": 530.9, "PBEsol": 531.06}, {"member": "Ru(0001), with a quarter layer of O in hcp hollows (2×2)", "note": "1s of O in N2O, bonded to N", "r²SCAN": 533.45, "RPBE": 533.36, "PBEsol": 533.38}, {"member": "Ir(111), with a quarter layer of O in fcc hollows (2×2)", "note": "1s of O in N2O, bonded to N", "r²SCAN": 533.41, "RPBE": 533.34, "PBEsol": 533.38}], "agreement": {"margin": 0.1, "all methods": {"on_each_member's_sign": {"agree": 3, "disagree": 0}, "on_each_pair's_order": {"agree": 2, "disagree": 0, "too_close_to_tell": 1}}, "RPBE against r²SCAN": {"on_each_member's_sign": {"agree": 3, "disagree": 0}, "on_each_pair's_order": {"agree": 2, "disagree": 0, "too_close_to_tell": 1}, "mean_difference": -0.0367, "mean_absolute_difference_as_percent_of_the_mean_size": 0.0, "mean_absolute_difference_in_changes_between_members_as_percent_of_their_mean_size": 5.4}, "PBEsol against r²SCAN": {"on_each_member's_sign": {"agree": 3, "disagree": 0}, "on_each_pair's_order": {"agree": 2, "disagree": 0, "too_close_to_tell": 1}, "mean_difference": 0.0367, "mean_absolute_difference_as_percent_of_the_mean_size": 0.0, "mean_absolute_difference_in_changes_between_members_as_percent_of_their_mean_size": 10.8}}}, {"quantity": "shift from free N2O's O bonded to N, in eV", "methods_and_checks": ["Plane-wave PAW DFT in VASP 6.6.1, as the difference of total energies with and without a core hole, corrected on a surface for the hole's periodic images. Each functional takes the same structure, which r²SCAN+rVV10 in our DFT code relaxed, mostly from a learned potential's proposal. Each element's binding energies are tied to one measured line, so the functionals' agreement on their size shows little, and it's their changes between members that test them. The runs have a frozen core, and on our test molecules r²SCAN's 2p shifts of Al, Si, P and S were on average 6 to 7% larger than all-electron PySCF's, by up to 0.6 eV, and some metals' were off by as large a share or more. A small shift whose initial- and final-state parts nearly cancel can be off by a larger one. A member with unlike atoms of an element gives the sort that its note names. Unless the quantity names an element, that atom can be of another element from one member to the next, as the one that binds comes first. Outside metals each face has its own zero, its vacuum level, so a change of binding energy between faces includes that of their potentials, and spectra wouldn't show it as it stands. Members can differ in their site and coverage, and their own records have the known errors."], "members": [{"member": "Mo(110), with half a layer of O in threefold hollows (2×1)", "note": "1s of O in N2O, bonded to N, and to Mo of the surface; counted from free N2O's O bonded to N", "r²SCAN": -5.86, "RPBE": -5.84, "PBEsol": -5.61}, {"member": "Ru(0001), with a quarter layer of O in hcp hollows (2×2)", "note": "1s of O in N2O, bonded to N; counted from free N2O's O bonded to N", "r²SCAN": -3.14, "RPBE": -3.26, "PBEsol": -3.13}, {"member": "Ir(111), with a quarter layer of O in fcc hollows (2×2)", "note": "1s of O in N2O, bonded to N; counted from free N2O's O bonded to N", "r²SCAN": -2.69, "RPBE": -2.84, "PBEsol": -2.71}], "agreement": {"margin": 0.1, "all methods": {"on_each_member's_sign": {"agree": 3, "disagree": 0}, "on_each_pair's_order": {"agree": 3, "disagree": 0}}, "RPBE against r²SCAN": {"on_each_member's_sign": {"agree": 3, "disagree": 0}, "on_each_pair's_order": {"agree": 3, "disagree": 0}, "mean_difference": -0.0833, "mean_absolute_difference_as_percent_of_the_mean_size": 2.5, "mean_absolute_difference_in_changes_between_members_as_percent_of_their_mean_size": 5.4}, "PBEsol against r²SCAN": {"on_each_member's_sign": {"agree": 3, "disagree": 0}, "on_each_pair's_order": {"agree": 3, "disagree": 0}, "mean_difference": 0.08, "mean_absolute_difference_as_percent_of_the_mean_size": 2.4, "mean_absolute_difference_in_changes_between_members_as_percent_of_their_mean_size": 8.5}}}, {"quantity": "N 1s binding energy from the Fermi level, in eV", "methods_and_checks": ["Plane-wave PAW DFT in VASP 6.6.1, as the difference of total energies with and without a core hole, corrected on a surface for the hole's periodic images. Each functional takes the same structure, which r²SCAN+rVV10 in our DFT code relaxed, mostly from a learned potential's proposal. Each element's binding energies are tied to one measured line, so the functionals' agreement on their size shows little, and it's their changes between members that test them. The runs have a frozen core, and on our test molecules r²SCAN's 2p shifts of Al, Si, P and S were on average 6 to 7% larger than all-electron PySCF's, by up to 0.6 eV, and some metals' were off by as large a share or more. A small shift whose initial- and final-state parts nearly cancel can be off by a larger one. A member with unlike atoms of an element gives the sort that its note names. Unless the quantity names an element, that atom can be of another element from one member to the next, as the one that binds comes first. Outside metals each face has its own zero, its vacuum level, so a change of binding energy between faces includes that of their potentials, and spectra wouldn't show it as it stands. Members can differ in their site and coverage, and their own records have the known errors."], "members": [{"member": "Mo(110), with half a layer of O in threefold hollows (2×1)", "note": "1s of N in N2O, bonded to O and N, and to 2 Mo of the surface", "r²SCAN": 400.51, "RPBE": 400.49, "PBEsol": 400.69}, {"member": "Ru(0001), with a quarter layer of O in hcp hollows (2×2)", "note": "1s of N in N2O, bonded to N, and to Ru of the surface", "r²SCAN": 400.53, "RPBE": 400.32, "PBEsol": 400.47}, {"member": "Ir(111), with a quarter layer of O in fcc hollows (2×2)", "note": "1s of N in N2O, bonded to N, and to Ir of the surface", "r²SCAN": 400.69, "RPBE": 400.5, "PBEsol": 400.65}]}, {"quantity": "shift from free N2O's N bonded to N and O, in eV", "methods_and_checks": ["Plane-wave PAW DFT in VASP 6.6.1, as the difference of total energies with and without a core hole, corrected on a surface for the hole's periodic images. Each functional takes the same structure, which r²SCAN+rVV10 in our DFT code relaxed, mostly from a learned potential's proposal. Each element's binding energies are tied to one measured line, so the functionals' agreement on their size shows little, and it's their changes between members that test them. The runs have a frozen core, and on our test molecules r²SCAN's 2p shifts of Al, Si, P and S were on average 6 to 7% larger than all-electron PySCF's, by up to 0.6 eV, and some metals' were off by as large a share or more. A small shift whose initial- and final-state parts nearly cancel can be off by a larger one. A member with unlike atoms of an element gives the sort that its note names. Unless the quantity names an element, that atom can be of another element from one member to the next, as the one that binds comes first. Outside metals each face has its own zero, its vacuum level, so a change of binding energy between faces includes that of their potentials, and spectra wouldn't show it as it stands. Members can differ in their site and coverage, and their own records have the known errors."], "members": [{"member": "Mo(110), with half a layer of O in threefold hollows (2×1)", "note": "1s of N in N2O, bonded to O and N, and to 2 Mo of the surface; counted from free N2O's N bonded to N and O", "r²SCAN": -7.0, "RPBE": -6.8, "PBEsol": -6.55}, {"member": "Ru(0001), with a quarter layer of O in hcp hollows (2×2)", "note": "1s of N in N2O, bonded to N and O; counted from free N2O's N bonded to N and O", "r²SCAN": -4.54, "RPBE": -4.6, "PBEsol": -4.4}, {"member": "Ir(111), with a quarter layer of O in fcc hollows (2×2)", "note": "1s of N in N2O, bonded to N and O; counted from free N2O's N bonded to N and O", "r²SCAN": -3.86, "RPBE": -3.97, "PBEsol": -3.79}], "agreement": {"margin": 0.1, "all methods": {"on_each_member's_sign": {"agree": 3, "disagree": 0}, "on_each_pair's_order": {"agree": 3, "disagree": 0}}, "RPBE against r²SCAN": {"on_each_member's_sign": {"agree": 3, "disagree": 0}, "on_each_pair's_order": {"agree": 3, "disagree": 0}, "mean_difference": 0.01, "mean_absolute_difference_as_percent_of_the_mean_size": 2.4, "mean_absolute_difference_in_changes_between_members_as_percent_of_their_mean_size": 9.9}, "PBEsol against r²SCAN": {"on_each_member's_sign": {"agree": 3, "disagree": 0}, "on_each_pair's_order": {"agree": 3, "disagree": 0}, "mean_difference": 0.22, "mean_absolute_difference_as_percent_of_the_mean_size": 4.3, "mean_absolute_difference_in_changes_between_members_as_percent_of_their_mean_size": 12.1}}}, {"quantity": "shift from free N2O's N bonded to N, in eV", "methods_and_checks": ["Plane-wave PAW DFT in VASP 6.6.1, as the difference of total energies with and without a core hole, corrected on a surface for the hole's periodic images. Each functional takes the same structure, which r²SCAN+rVV10 in our DFT code relaxed, mostly from a learned potential's proposal. Each element's binding energies are tied to one measured line, so the functionals' agreement on their size shows little, and it's their changes between members that test them. The runs have a frozen core, and on our test molecules r²SCAN's 2p shifts of Al, Si, P and S were on average 6 to 7% larger than all-electron PySCF's, by up to 0.6 eV, and some metals' were off by as large a share or more. A small shift whose initial- and final-state parts nearly cancel can be off by a larger one. A member with unlike atoms of an element gives the sort that its note names. Unless the quantity names an element, that atom can be of another element from one member to the next, as the one that binds comes first. Outside metals each face has its own zero, its vacuum level, so a change of binding energy between faces includes that of their potentials, and spectra wouldn't show it as it stands. Members can differ in their site and coverage, and their own records have the known errors."], "members": [{"member": "Mo(110), with half a layer of O in threefold hollows (2×1)", "note": "1s of N in N2O, bonded to N, and to 2 Mo of the surface; counted from free N2O's N bonded to N", "r²SCAN": -6.22, "RPBE": -6.09, "PBEsol": -5.83}, {"member": "Ru(0001), with a quarter layer of O in hcp hollows (2×2)", "note": "1s of N in N2O, bonded to N, and to Ru of the surface; counted from free N2O's N bonded to N", "r²SCAN": -2.78, "RPBE": -2.93, "PBEsol": -2.7}, {"member": "Ir(111), with a quarter layer of O in fcc hollows (2×2)", "note": "1s of N in N2O, bonded to N, and to Ir of the surface; counted from free N2O's N bonded to N", "r²SCAN": -2.11, "RPBE": -2.3, "PBEsol": -2.09}], "agreement": {"margin": 0.1, "all methods": {"on_each_member's_sign": {"agree": 3, "disagree": 0}, "on_each_pair's_order": {"agree": 3, "disagree": 0}}, "RPBE against r²SCAN": {"on_each_member's_sign": {"agree": 3, "disagree": 0}, "on_each_pair's_order": {"agree": 3, "disagree": 0}, "mean_difference": -0.07, "mean_absolute_difference_as_percent_of_the_mean_size": 4.2, "mean_absolute_difference_in_changes_between_members_as_percent_of_their_mean_size": 7.8}, "PBEsol against r²SCAN": {"on_each_member's_sign": {"agree": 3, "disagree": 0}, "on_each_pair's_order": {"agree": 3, "disagree": 0}, "mean_difference": 0.163, "mean_absolute_difference_as_percent_of_the_mean_size": 4.4, "mean_absolute_difference_in_changes_between_members_as_percent_of_their_mean_size": 9.0}}}, {"quantity": "shift from the substrate's own line, of a surface atom that the species has changed, in eV", "methods_and_checks": ["Plane-wave PAW DFT in VASP 6.6.1, as the difference of total energies with and without a core hole, corrected on a surface for the hole's periodic images. Each functional takes the same structure, which r²SCAN+rVV10 in our DFT code relaxed, mostly from a learned potential's proposal. Each element's binding energies are tied to one measured line, so the functionals' agreement on their size shows little, and it's their changes between members that test them. The runs have a frozen core, and on our test molecules r²SCAN's 2p shifts of Al, Si, P and S were on average 6 to 7% larger than all-electron PySCF's, by up to 0.6 eV, and some metals' were off by as large a share or more. A small shift whose initial- and final-state parts nearly cancel can be off by a larger one. A member with unlike atoms of an element gives the sort that its note names. Unless the quantity names an element, that atom can be of another element from one member to the next, as the one that binds comes first. Outside metals each face has its own zero, its vacuum level, so a change of binding energy between faces includes that of their potentials, and spectra wouldn't show it as it stands. Members can differ in their site and coverage, and their own records have the known errors."], "members": [{"member": "Mo(110), with half a layer of O in threefold hollows (2×1)", "note": "3d5/2 of surface Mo bonded to O and 10 Mo, and to N of the species", "r²SCAN": 0.16, "RPBE": 0.11, "PBEsol": 0.1}, {"member": "Ru(0001), with a quarter layer of O in hcp hollows (2×2)", "note": "3d5/2 of surface Ru bonded to 9 Ru, and to N of the species", "r²SCAN": -0.26, "RPBE": -0.23, "PBEsol": -0.21}, {"member": "Ir(111), with a quarter layer of O in fcc hollows (2×2)", "note": "4f7/2 of surface Ir bonded to 9 Ir, and to N of the species", "r²SCAN": -0.17, "RPBE": -0.16, "PBEsol": -0.15}], "agreement": {"margin": 0.1, "all methods": {"on_each_member's_sign": {"agree": 2, "disagree": 0, "too_close_to_tell": 1}, "on_each_pair's_order": {"agree": 2, "disagree": 0, "too_close_to_tell": 1}}, "RPBE against r²SCAN": {"on_each_member's_sign": {"agree": 3, "disagree": 0}, "on_each_pair's_order": {"agree": 2, "disagree": 0, "too_close_to_tell": 1}, "mean_difference": -0.00333, "mean_absolute_difference_as_percent_of_the_mean_size": 15.3, "mean_absolute_difference_in_changes_between_members_as_percent_of_their_mean_size": 19.0}, "PBEsol against r²SCAN": {"on_each_member's_sign": {"agree": 2, "disagree": 0, "too_close_to_tell": 1}, "on_each_pair's_order": {"agree": 2, "disagree": 0, "too_close_to_tell": 1}, "mean_difference": 0.00333, "mean_absolute_difference_as_percent_of_the_mean_size": 22.0, "mean_absolute_difference_in_changes_between_members_as_percent_of_their_mean_size": 26.2}}}]}